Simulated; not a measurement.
{"material": "amorphous Al₀.₆Mg₀.₄O₁.₃ on SiGe", "family": "amorphous insulators on silicon, germanium and other cubic channels", "design": {"channel": "SiGe", "host": "Al", "guest": "Mg", "share": 0.4, "nitrogen": 0}, "what": "one cell of amorphous Al₀.₆Mg₀.₄O₁.₃", "formula": "Al34Mg23O74", "method": "Quenched from the melt with the learned potential PET-MAD, which also gave the vibrations, and relaxed with its cell in r²SCAN (our DFT code). The gap with vibrations is from one snapshot, so its difference from the gap at rest is noisy. A gap is at Γ. It passes over one filled level for every 20 anions, and up to as many empty ones that are spread over fewer than ten atoms. The optical permittivity is from r²SCAN in VASP.", "check_against_measurements": {"summary": "This method failed its check, against internal photoemission from one group on 12 channels and photoemission from seven groups on silicon. Between channels, a change in the insulator's conduction edge over the channel's valence edge was 0.68 eV off (root mean square), where 0.5 was allowed and predicting no change gives 0.70. A change of insulator was 0.69 eV off for electrons, against 0.64, and 0.87 for holes, against 0.92. Without silica, both were about twice as far off as predicting no change. Against internal photoemission, the conduction edges of insulators other than silica lay 0.5 eV too low on silicon, on average, and 0.5 eV too high on germanium. Barriers for holes were 0.7 eV too high on average, and Al₂O₃'s and HfO₂'s on silicon 0.9 to 2.3 eV too high. Nine of the alloy channels weren't compared, SiGe among them. The channel's gap, which the barrier for electrons subtracts, is unchecked, as are the density, the permittivity and the bonds.", "properties": {}}, "caveats": ["By our own rule, a cell is partly crystallised if its cations' strongest Bragg peak is over half a perfect crystal's. Glassy ones have 0.15 to 0.4 of it, and some lie between.", "The hybrid's gaps of these glasses can miss those of real films by about 2 eV either way. Silica's is 9.9 eV against a measured 8.9 (Afanas'ev and Stesmans, 2000)."], "quench_ps": 14.1, "partly_crystallised": false, "density_g_cm3": 2.774, "optical_permittivity_zz": 2.628, "gap_ev": {"r2scan": 3.892, "hse06": 4.944, "dielectric_dependent_pbe0": 6.946, "dielectric_dependent_pbe0_with_vibrations": 6.434}, "cations": {"Al": {"anions_around": 4.059, "median_bond_angstrom": 1.771}, "Mg": {"anions_around": 4.391, "median_bond_angstrom": 2.005}}, "largest_force_left_ev_angstrom": 0.016, "structure_from_learned_potential": {"lattice_angstrom": [[11.68, 0.0, 0.0], [0.0, 11.68, 0.0], [0.0, 0.0, 11.68]], "sites_fractional": [["Mg", 0.7555, 0.8273, 0.6235], ["O", 0.8871, 0.8756, 0.2794], ["Al", 0.939, 0.4158, 0.6826], ["Mg", 0.7383, 0.9553, 0.8265], ["O", 0.12, 0.1594, 0.2223], ["O", 0.8116, 0.5812, 0.107], ["Al", 0.9915, 0.0477, 0.93], ["O", 0.1892, 0.7397, 0.9127], ["O", 0.2167, 0.5737, 0.0694], ["O", 0.3507, 0.5487, 0.332], ["Mg", 0.7773, 0.5428, 0.5601], ["Mg", 0.8072, 0.0925, 0.0781], ["Al", 0.1124, 0.6331, 0.3696], ["O", 0.4927, 0.7575, 0.7324], ["O", 0.4514, 0.1867, 0.9518], ["O", 0.4102, 0.6145, 0.8764], ["Al", 0.2247, 0.4319, 0.7333], ["Al", 0.2336, 0.2286, 0.1576], ["O", 0.0948, 0.9719, 0.8466], ["O", 0.8603, 0.283, 0.6605], ["Mg", 0.6439, 0.7463, 0.4029], ["Mg", 0.8223, 0.0462, 0.5527], ["Al", 0.6008, 0.2446, 0.9381], ["O", 0.352, 0.7483, 0.0897], ["Mg", 0.3298, 0.5336, 0.499], ["Mg", 0.1962, 0.7293, 0.6232], ["Al", 0.3435, 0.9009, 0.0766], ["O", 0.0266, 0.7051, 0.6688], ["O", 0.7084, 0.393, 0.1887], ["O", 0.0104, 0.4471, 0.0576], ["Al", 0.4539, 0.2257, 0.3181], ["Al", 0.7246, 0.4562, 0.8413], ["O", 0.4569, 0.9048, 0.5446], ["O", 0.1577, 0.5415, 0.4839], ["Al", 0.9458, 0.5954, 0.0435], ["O", 0.6611, 0.1867, 0.8142], ["O", 0.7684, 0.7857, 0.7859], ["O", 0.9091, 0.0881, 0.4191], ["O", 0.3268, 0.938, 0.9318], ["Al", 0.3183, 0.2473, 0.9093], ["O", 0.6907, 0.1567, 0.5231], ["O", 0.8108, 0.3577, 0.9169], ["O", 0.5538, 0.5734, 0.155], ["O", 0.4863, 0.2558, 0.6401], ["O", 0.0694, 0.4254, 0.7716], ["Mg", 0.4678, 0.4605, 0.8824], ["Al", 0.7428, 0.2717, 0.2648], ["Mg", 0.9698, 0.2133, 0.3238], ["O", 0.97, 0.6775, 0.4073], ["O", 0.8285, 0.5174, 0.7326], ["Mg", 0.1645, 0.7464, 0.1246], ["Al", 0.1815, 0.8583, 0.3633], ["Al", 0.5738, 0.4262, 0.1403], ["O", 0.7155, 0.9599, 0.1302], ["Al", 0.2145, 0.878, 0.8525], ["Al", 0.3042, 0.6559, 0.9753], ["Mg", 0.6004, 0.7406, 0.8667], ["O", 0.6564, 0.172, 0.0547], ["O", 0.7005, 0.5959, 0.8902], ["Mg", 0.4236, 0.6595, 0.2277], ["O", 0.3159, 0.3872, 0.8502], ["Mg", 0.8395, 0.3804, 0.0852], ["O", 0.9904, 0.0255, 0.0762], ["O", 0.2821, 0.1653, 0.7893], ["O", 0.2744, 0.8559, 0.7155], ["Al", 0.6789, 0.6536, 0.1265], ["Al", 0.0969, 0.0174, 0.18], ["O", 0.3516, 0.3106, 0.3972], ["O", 0.6741, 0.9444, 0.3798], ["O", 0.2815, 0.1142, 0.5529], ["Al", 0.3474, 0.2061, 0.6587], ["Al", 0.824, 0.6528, 0.8211], ["O", 0.4413, 0.5063, 0.6348], ["Al", 0.1292, 0.4834, 0.154], ["Al", 0.6236, 0.0839, 0.4055], ["O", 0.5932, 0.9298, 0.9018], ["O", 0.9028, 0.8849, 0.5259], ["O", 0.7216, 0.9854, 0.6657], ["O", 0.6716, 0.4073, 0.5562], ["O", 0.4592, 0.03, 0.7196], ["Mg", 0.0875, 0.6352, 0.8082], ["Mg", 0.8299, 0.2103, 0.8235], ["O", 0.207, 0.9211, 0.1382], ["Mg", 0.1324, 0.1132, 0.7662], ["O", 0.4732, 0.1034, 0.4156], ["Al", 0.7682, 0.2924, 0.5302], ["Al", 0.6039, 0.9036, 0.0482], ["O", 0.728, 0.6947, 0.5314], ["Mg", 0.2166, 0.2546, 0.4763], ["Mg", 0.5997, 0.1177, 0.6753], ["O", 0.0831, 0.9601, 0.3231], ["O", 0.4761, 0.3586, 0.2305], ["Al", 0.7434, 0.8911, 0.2561], ["O", 0.5946, 0.4172, 0.7814], ["O", 0.2301, 0.3762, 0.1959], ["Al", 0.5458, 0.3949, 0.6417], ["Al", 0.3461, 0.4125, 0.2852], ["O", 0.934, 0.4675, 0.5404], ["Al", 0.4026, 0.7938, 0.4573], ["Mg", 0.4583, 0.0308, 0.8829], ["Al", 0.3977, 0.6353, 0.7111], ["O", 0.4907, 0.7436, 0.3539], ["O", 0.2069, 0.2461, 0.0086], ["O", 0.0636, 0.5085, 0.291], ["O", 0.6148, 0.1862, 0.291], ["Al", 0.9881, 0.759, 0.535], ["O", 0.3155, 0.9092, 0.394], ["O", 0.8608, 0.2247, 0.1795], ["Al", 0.3728, 0.0178, 0.4829], ["O", 0.3679, 0.1694, 0.2014], ["O", 0.1276, 0.8058, 0.4925], ["O", 0.6231, 0.7576, 0.0365], ["O", 0.4769, 0.9634, 0.1065], ["O", 0.7195, 0.7375, 0.2523], ["Mg", 0.8955, 0.706, 0.2565], ["O", 0.2406, 0.5854, 0.724], ["O", 0.3482, 0.6945, 0.5564], ["O", 0.2515, 0.3293, 0.6265], ["Al", 0.948, 0.9502, 0.3905], ["O", 0.5601, 0.3837, 0.9964], ["O", 0.9489, 0.6346, 0.9006], ["Al", 0.0444, 0.4442, 0.4385], ["O", 0.8187, 0.3033, 0.3904], ["Mg", 0.5087, 0.1284, 0.117], ["O", 0.8438, 0.0529, 0.9066], ["O", 0.0143, 0.1869, 0.86], ["Al", 0.4247, 0.8864, 0.6913], ["Mg", 0.0651, 0.3314, 0.9317], ["O", 0.0126, 0.6868, 0.1371], ["O", 0.0724, 0.3017, 0.4241], ["O", 0.195, 0.7288, 0.2902]]}, "structure_after_r2scan": {"lattice_angstrom": [[11.511, 0.158, -0.02], [0.158, 11.702, -0.06], [-0.02, -0.06, 11.824]], "sites_fractional": [["Mg", 0.7558, 0.8277, 0.6256], ["O", 0.8904, 0.8757, 0.2815], ["Al", 0.9397, 0.4122, 0.6784], ["Mg", 0.7399, 0.9534, 0.8285], ["O", 0.1195, 0.1619, 0.2208], ["O", 0.8084, 0.5734, 0.1003], ["Al", 0.9927, 0.0485, 0.9308], ["O", 0.1889, 0.7421, 0.9128], ["O", 0.2193, 0.5748, 0.0694], ["O", 0.3414, 0.5514, 0.3316], ["Mg", 0.7727, 0.5416, 0.5602], ["Mg", 0.8093, 0.0917, 0.0789], ["Al", 0.121, 0.6297, 0.3665], ["O", 0.4934, 0.7544, 0.7326], ["O", 0.4485, 0.1847, 0.9531], ["O", 0.4096, 0.6149, 0.8755], ["Al", 0.2235, 0.433, 0.7333], ["Al", 0.2317, 0.23, 0.155], ["O", 0.0952, 0.972, 0.845], ["O", 0.862, 0.2798, 0.6576], ["Mg", 0.6484, 0.7517, 0.4013], ["Mg", 0.825, 0.0465, 0.5575], ["Al", 0.5978, 0.2416, 0.9421], ["O", 0.3521, 0.7482, 0.0899], ["Mg", 0.3324, 0.5324, 0.4992], ["Mg", 0.1952, 0.7342, 0.6229], ["Al", 0.3448, 0.8999, 0.0763], ["O", 0.025, 0.7106, 0.6666], ["O", 0.7069, 0.3924, 0.19], ["O", 0.0114, 0.4486, 0.0552], ["Al", 0.4542, 0.2265, 0.3175], ["Al", 0.7265, 0.4547, 0.8403], ["O", 0.4605, 0.9015, 0.5457], ["O", 0.159, 0.5405, 0.4828], ["Al", 0.9434, 0.5949, 0.0394], ["O", 0.6596, 0.1864, 0.8181], ["O", 0.7669, 0.7837, 0.7846], ["O", 0.9112, 0.0901, 0.4256], ["O", 0.3287, 0.9366, 0.933], ["Al", 0.3146, 0.2489, 0.9091], ["O", 0.6905, 0.155, 0.5238], ["O", 0.8164, 0.3579, 0.9167], ["O", 0.5516, 0.574, 0.1554], ["O", 0.487, 0.2537, 0.6432], ["O", 0.0682, 0.4211, 0.7688], ["Mg", 0.4671, 0.4599, 0.8831], ["Al", 0.7426, 0.2717, 0.2652], ["Mg", 0.9706, 0.214, 0.3272], ["O", 0.9752, 0.6764, 0.4065], ["O", 0.8278, 0.5145, 0.731], ["Mg", 0.1621, 0.7496, 0.1248], ["Al", 0.181, 0.8608, 0.3655], ["Al", 0.5704, 0.4261, 0.1408], ["O", 0.7197, 0.9571, 0.128], ["Al", 0.2168, 0.8777, 0.8532], ["Al", 0.3045, 0.6564, 0.9765], ["Mg", 0.5995, 0.7401, 0.868], ["O", 0.6554, 0.1706, 0.0574], ["O", 0.6992, 0.595, 0.8862], ["Mg", 0.4196, 0.6594, 0.2303], ["O", 0.3148, 0.3875, 0.8502], ["Mg", 0.8377, 0.3847, 0.086], ["O", 0.991, 0.0268, 0.0753], ["O", 0.2804, 0.167, 0.7892], ["O", 0.2751, 0.8563, 0.7167], ["Al", 0.6773, 0.6517, 0.1273], ["Al", 0.097, 0.0205, 0.1805], ["O", 0.3517, 0.3146, 0.3971], ["O", 0.674, 0.9435, 0.3761], ["O", 0.2829, 0.1147, 0.5541], ["Al", 0.3467, 0.2059, 0.6607], ["Al", 0.8225, 0.6497, 0.8181], ["O", 0.441, 0.5054, 0.6354], ["Al", 0.1296, 0.4858, 0.1504], ["Al", 0.6248, 0.0845, 0.4055], ["O", 0.5941, 0.9281, 0.9036], ["O", 0.8997, 0.8862, 0.5238], ["O", 0.7257, 0.9874, 0.67], ["O", 0.6694, 0.4053, 0.5578], ["O", 0.4609, 0.0274, 0.7205], ["Mg", 0.0871, 0.6439, 0.8063], ["Mg", 0.8296, 0.2084, 0.8239], ["O", 0.2073, 0.9223, 0.1372], ["Mg", 0.1313, 0.1113, 0.7651], ["O", 0.4721, 0.1026, 0.4138], ["Al", 0.768, 0.2894, 0.5289], ["Al", 0.6066, 0.9019, 0.0477], ["O", 0.7306, 0.6969, 0.5304], ["Mg", 0.2192, 0.2582, 0.4781], ["Mg", 0.6007, 0.1174, 0.6787], ["O", 0.0837, 0.9652, 0.322], ["O", 0.4751, 0.3603, 0.2318], ["Al", 0.7454, 0.8903, 0.2533], ["O", 0.5953, 0.4154, 0.7826], ["O", 0.2303, 0.3769, 0.1926], ["Al", 0.5455, 0.3917, 0.6451], ["Al", 0.3426, 0.4141, 0.2855], ["O", 0.9332, 0.4678, 0.54], ["Al", 0.4041, 0.7911, 0.4599], ["Mg", 0.4568, 0.0301, 0.8816], ["Al", 0.3973, 0.6346, 0.7125], ["O", 0.4921, 0.7374, 0.357], ["O", 0.2029, 0.2466, 0.0075], ["O", 0.0655, 0.5098, 0.2882], ["O", 0.6162, 0.1867, 0.294], ["Al", 0.9872, 0.7591, 0.5322], ["O", 0.3169, 0.9079, 0.3968], ["O", 0.8622, 0.2221, 0.1823], ["Al", 0.3757, 0.0169, 0.4831], ["O", 0.3679, 0.171, 0.2021], ["O", 0.1258, 0.8127, 0.4934], ["O", 0.6243, 0.7559, 0.0367], ["O", 0.478, 0.9615, 0.108], ["O", 0.7232, 0.7368, 0.2502], ["Mg", 0.9021, 0.7067, 0.2587], ["O", 0.2384, 0.5866, 0.7236], ["O", 0.348, 0.6942, 0.5566], ["O", 0.2522, 0.3304, 0.6273], ["Al", 0.9488, 0.9521, 0.3918], ["O", 0.5568, 0.3822, 0.9984], ["O", 0.9487, 0.6338, 0.8984], ["Al", 0.0433, 0.448, 0.4366], ["O", 0.8163, 0.3038, 0.3908], ["Mg", 0.5071, 0.1261, 0.1166], ["O", 0.8435, 0.0521, 0.9075], ["O", 0.0117, 0.1857, 0.8594], ["Al", 0.4266, 0.885, 0.6907], ["Mg", 0.0567, 0.3332, 0.9277], ["O", 0.0102, 0.6856, 0.1328], ["O", 0.0735, 0.305, 0.4221], ["O", 0.1926, 0.7328, 0.2895]]}, "run_times": ["r²SCAN and HSE06 on the channel's crystal in our DFT code (8 atoms): 40 s on 16 vCPUs (AMD EPYC).", "melt, quench and vibrations of the glass with PET-MAD, 6 runs (131 atoms): 1,795 to 3,274 s each on 4 vCPUs (AMD EPYC, Intel Xeon).", "r²SCAN relaxation of the glass in our DFT code, 6 runs (131 atoms): 74 to 202 s each on 16 vCPUs (AMD EPYC, Intel Xeon).", "levels of the glass in our DFT code, once with HSE06 and twice with dielectric-dependent PBE0, 6 runs (131 atoms): 227 to 406 s each on 16 vCPUs (AMD EPYC).", "melt and quench of the insulator on the channel with PET-MAD, 10 runs (249 atoms): 573 to 1,415 s each on 16 vCPUs (AMD EPYC, Intel Xeon).", "r²SCAN relaxation of the stack in our DFT code, 10 runs (249 atoms): 131 to 467 s each on 16 vCPUs (AMD EPYC, Intel Xeon)."]}